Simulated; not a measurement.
{"formula": "ThSiSe", "space_group": "I4/mmm", "property": "surface energy and work function", "of": {"face": "(1 0 1)", "termination": "half a plane of Si, with Se at 0.74 Å beneath it as cut"}, "method": {"name": "r²SCAN on a slab", "program": "dft", "known_error": "In our r²SCAN tests, work functions were 0.2 eV too low on average and up to 0.7 (37 faces of 16 crystals), and five elements' mean surface energies within 21% of measurement; compounds' are untested."}, "notes": ["The surface stress is rough: in our test on one face of a metal, it went from 0.8 to 1.9 N/m with the mesh and the thickness.", "The cut leaves half of one plane on each side, and a face that ends in a whole plane can have very different values.", "The cut breaks 11.0 Th–Se (3.01 Å), 5.5 Si–Si (2.83 Å), 5.5 Th–Si (3.06 Å) and 5.5 Th–Th (4.00 Å) bonds per nm², for the two new faces together.", "The slab is bare and stoichiometric. A learned potential (PET-OMat) chose its cut and starting positions, from which r²SCAN relaxed it, with its middle held. A reconstruction may have been missed, and no other thickness was tried.", "The values leave out spin–orbit coupling.", "The remaining notes are on the crystal's structure and ground state.", "A real form can lie above another if it is made at high pressure or temperature. DFT can also misrank two forms, as r²SCAN puts rutile above anatase, and hcp Co above bcc."], "caution": "The crystal's structure or ground state is in some doubt; see the notes after the results.", "values": {"surface_energy_J_per_m2": 1.13, "work_function_eV": 4.33, "tensile_surface_stress_averaged_over_directions_N_per_m": 1.5, "outer_atoms_move_out_from_slab_middle_A": {"Si": -0.32}}, "structure": {"cell": {"a": 4.002, "c": 17.745}, "sites": [["Th", "4e", 0, 0, 0.1302], ["Si", "4c", 0, 0.5, 0], ["Se", "4e", 0, 0, 0.3113]], "relaxed_in": "r²SCAN", "starting_structure": "a calculated one from the Materials Project", "slab": {"atoms": 48, "thickness_A": 15.6, "surface_cell": {"a": 8.0, "b": 9.31, "gamma": 102.4}}}, "ground_state": {"method": "r²SCAN", "program": "dft", "energy_above_hull_meV_per_atom": 18, "magnetic_order": "none"}, "notes_on_the_results": {"notes": ["Another cut of this face gives 1.17 J/m², as the mean of its two sides.", "The remaining notes are on the crystal's structure and ground state.", "The crystal lies 18 meV per atom above another structure of this formula, one from our own calculations in space group Imm2."]}, "run_times": {"this_property": ["The learned potential PET-OMat, first guess at the structure, which DFT may not use (6 atoms): 8 s on 4 vCPUs (AMD EPYC).", "The learned potential PET-OMat, screening and relaxations of candidate slabs, 3 runs (at most 112 atoms): from 36 s (1 face) to 2.0 min (12 faces) on 16 vCPUs (AMD EPYC), summing to 4.0 min.", "r²SCAN relaxation in a fixed cell, 5 runs (cell with vacuum): from 11 s (12 atoms, 81 k-points, 4 steps) to 2.8 min (60 atoms, 18 k-points, 10 steps) on 16 vCPUs, summing to 7.8 min.", "r²SCAN single point, 4 runs: from 34 s (12 atoms, 196 k-points, cell with vacuum) to 74 s (6 atoms, 1,400 k-points) on 4 vCPUs (AMD EPYC), summing to 3.7 min.", "r²SCAN single point, 6 runs: from 29 s (12 atoms, 840 k-points) to 2.5 min (60 atoms, 42 k-points, cell with vacuum) on 16 vCPUs (AMD EPYC), summing to 8.3 min.", "Together these used 5.6 vCPU-hours.", "These runs were for 5 cuts of its faces together."]}}